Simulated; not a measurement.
{"material": "amorphous Si₅₃Mg₃₉B₈ oxynitride with 15% N", "nominal_atomic_percent": {"B": 3.25, "Mg": 15.85, "N": 8.9, "O": 50.45, "Si": 21.54}, "how_its_cells_were_made": "The learned potential PET-MAD-S 1.6 cooled 6 melts of about 100 atoms (starting temperature 3800 to 4400 K) at 100 to 120 K/ps, with its pressure corrected to DFT's, to 45% of their starting temperature, and then to 300 K in a few ps. VASP, in r²SCAN+rVV10 without spin, then relaxed each glass's atoms and volume at 0 K. Springs kept the hot anions from pairing. So fast a quench leaves more disorder than a real glass has, and the composition may really crystallise or unmix.", "caution": "Some of these results are doubtful; see the notes after them.", "cell": "Number 6 of 6. One cell's values scatter about the glass's.", "atoms_in_the_cell": {"B": 3, "Mg": 16, "N": 9, "O": 51, "Si": 22}, "structure": {"method": "A learned potential's quench, last relaxed in r²SCAN+rVV10 by our DFT code.", "cubic_cell_side_angstrom": 10.694, "positions_angstrom": {"B": [[3.79, 8.23, 3.12], [0.45, 4.45, 3.54], [3.92, 4.72, 0.85]], "Mg": [[4.71, 9.33, 8.72], [4.81, 4.18, 3.82], [1.77, 2.24, 4.96], [5.36, 6.72, 0.63], [10.29, 3.98, 0.83], [0.38, 0.76, 2.2], [1.54, 0.12, 9.82], [6.51, 3.59, 1.83], [4.62, 6.47, 6.73], [4.67, 1.17, 0.1], [9.37, 8.77, 8.66], [8.76, 9.21, 1.74], [2.43, 5.42, 9.15], [8.12, 6.58, 5.49], [9.83, 0.56, 7.19], [7.0, 9.47, 6.38]], "N": [[2.84, 5.41, 6.98], [6.99, 6.29, 10.01], [0.5, 3.84, 4.73], [4.11, 8.52, 4.49], [8.35, 7.18, 7.57], [2.4, 10.12, 6.06], [8.21, 3.84, 0.43], [1.28, 3.77, 9.6], [0.04, 5.72, 6.76]], "O": [[4.77, 7.34, 2.66], [0.39, 1.3, 8.74], [2.72, 9.64, 8.76], [3.81, 5.61, 10.5], [6.97, 3.3, 8.61], [9.57, 8.58, 10.69], [0.29, 1.02, 5.73], [4.29, 0.46, 4.39], [2.81, 1.51, 10.44], [0.42, 4.89, 2.38], [6.95, 4.34, 3.63], [1.43, 6.83, 4.74], [5.66, 0.28, 9.31], [4.98, 5.93, 4.86], [6.31, 5.42, 7.33], [1.59, 0.57, 3.68], [5.07, 9.86, 6.65], [0.7, 2.37, 1.13], [8.49, 2.23, 4.29], [0.2, 9.15, 4.91], [2.06, 2.77, 7.14], [4.55, 3.48, 7.57], [6.56, 3.12, 5.97], [7.38, 10.11, 0.31], [1.07, 10.08, 0.91], [8.46, 10.64, 5.69], [5.19, 10.67, 1.79], [0.24, 8.2, 2.58], [4.97, 4.88, 1.73], [9.3, 0.09, 2.95], [8.67, 4.53, 5.61], [10.24, 3.16, 7.26], [0.23, 9.59, 7.79], [6.81, 0.29, 3.76], [2.82, 8.68, 2.31], [3.0, 3.72, 1.09], [5.12, 8.64, 0.08], [1.31, 7.44, 0.44], [6.98, 8.49, 2.11], [1.98, 7.71, 7.2], [3.43, 3.4, 5.08], [9.64, 5.99, 0.48], [6.01, 2.51, 0.24], [9.48, 6.96, 4.28], [8.17, 1.43, 9.73], [5.31, 2.38, 2.94], [9.11, 4.98, 8.89], [10.69, 7.03, 9.01], [5.58, 7.65, 8.03], [7.94, 10.02, 8.27], [6.71, 7.86, 5.05]], "Si": [[3.24, 3.78, 6.63], [1.07, 10.51, 5.02], [1.8, 9.31, 7.47], [7.25, 0.1, 9.51], [1.43, 8.66, 1.55], [10.47, 7.27, 10.62], [0.81, 2.77, 8.28], [1.97, 2.82, 0.2], [6.12, 3.78, 7.38], [8.32, 5.32, 10.32], [8.36, 0.58, 4.2], [5.39, 7.37, 4.26], [9.68, 6.19, 7.99], [3.99, 9.95, 5.46], [6.85, 6.69, 8.37], [10.24, 4.24, 6.04], [6.1, 9.39, 1.12], [0.14, 7.72, 4.16], [7.64, 3.51, 4.79], [1.59, 6.39, 6.33], [7.35, 2.78, 10.1], [5.38, 0.83, 3.25]]}}, "density": {"method": "The volume that VASP's r²SCAN+rVV10 gave after the learned potential's quench.", "known_error": "It was 4% from the measured density (root mean square) in 45 oxide glasses and dense films.", "g_per_cm3": 2.69}, "thermal_conductivity": {"method": "Calculated by the harmonic theory of Allen and Feldman, in r²SCAN+rVV10 without spin, by our plane-wave PAW DFT code. That relaxed the cell's atoms again at its volume, to 0.003 eV/Å, and found its force constants by perturbation theory, at 500 eV and Γ. They were interpolated to 4×4×4 wavevectors, with the long-ranged forces of the Born charges. A mode's diffusivity sums its couplings to the others by the heat flux, and we gave that sum's delta function a Gaussian's standard deviation of 1.5 meV, which is four spacings of the lower half of the modes. The modes have Bose–Einstein statistics, and the structure is frozen at every temperature. Anharmonicity, the long free paths of sound waves, any electrons' heat and a film's interfaces are left out.", "known_error": "It usually reads low, and it failed its check on films. For about 55 bulk oxide glasses at room temperature, it gave a median 0.8 of the measured value, and 0.65 to 1.1 for eight in ten. About a quarter of those were measured as diffusivities, which we multiplied by our own heat capacities. For 19 oxide and nitride films the median was 0.8 too, but that range was 0.5 to 1.6, and it predicted the changes between one laboratory's films no better than assuming none. In–Zn and In–Ga–Zn oxides read 0.45 to 0.75, and no oxide of Hf or Zr could be checked. Other temperatures are nearly unchecked, and the cold values can be much lower still, as Si₃N₄'s was at 100 K.", "at_300_k_w_per_m_k": 1.03, "along_x_y_and_z_at_300_k_w_per_m_k": [1.02, 1.02, 1.05], "by_temperature_w_per_m_k": {"100 K": 0.48, "150 K": 0.699, "200 K": 0.85, "250 K": 0.955, "300 K": 1.03, "400 K": 1.13, "500 K": 1.19, "600 K": 1.22}}, "dielectric_response": {"method": "Perturbation theory in r²SCAN+rVV10 by our DFT code, on a shifted 2×2×2 mesh, with the ions' part from the harmonic modes at Γ. One soft mode can dominate that part in a cell.", "known_error": "These weren't themselves checked against measurements. In 356 oxide cells both constants were a median 2% above those of a method in VASP, whose static constant erred by about 25% against measured oxides. That one was 1.6 to 1.8 times too high for five of nine films with much La or Zr, and only 0.4 to 0.6 of the four highest measured constants, those of Nb₂O₅, SrTa₂O₆, LaLuO₃ and a bismuth borate.", "electronic_dielectric_constant": 2.66, "static_dielectric_constant": 6.86, "mean_born_charges_e": {"B": 1.89, "Mg": 2.05, "N": -2.01, "O": -1.71, "Si": 3.04}}, "notes_on_the_results": {"caution": ["In this cell, as last relaxed in r²SCAN+rVV10 by our DFT code, boron has only two neighbours within 2 Å at 1 of 3 sites. The learned potential's fast quench often leaves such atoms, which a real glass needn't have. In r²SCAN+rVV10, cells with them typically have a harmonic mode at 1,800 to 2,100 cm⁻¹, which cells without them lack."]}, "run_times": ["r²SCAN+rVV10 relaxation, perturbation theory with a field and Allen–Feldman sums in our DFT code (101 atoms): 481 s on 16 vCPUs (AMD EPYC)."]}